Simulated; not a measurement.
{"formula": "HfSTe", "space_group": "P-3m1", "property": "random alloy", "of": {"alloy": "Hf(S1-xTex)2", "x": 0.5}, "method": {"name": "r²SCAN+rVV10 on a special quasirandom cell of 81 atoms, at 0 K and without the entropy of mixing; the gap is HSE06's without spin–orbit coupling, self-consistent on one k-point, plus what a dense mesh adds in the end members, and with degenerate band edges averaged", "program": "The DFT code, and icet 4.0 for the arrangement", "known_error": "In our tests on 27 semiconductors to which it gave under 1 eV, HSE06 missed the measured gap by 0.2 eV on average."}, "notes": ["A point with no name holds a band edge of an end member, and in the alloy may lie on a valley's slope.", "The distances are means over each shared site's 3 nearest atoms.", "The formation energy is relative to hcp Hf, trigonal Te and orthorhombic S₈.", "Coordinates of k are in the reciprocal axes of the conventional cell."], "values": {"band_gap_eV": 0.64, "band_gap_with_spin_orbit_eV": null, "gap_type": "indirect", "valence_top_at": "Γ", "conduction_bottom_at": "L", "least_direct_gap_at_the_points_calculated_eV": 1.64, "gaps_to_the_conduction_edge_at_other_points_eV": {"M": 0.82, "near k = (0, 0.29, 0.26)": 0.94}, "bowing_at_this_x_eV": null, "end_members_gaps_in_this_structure_eV": {"HfS2": 1.86}, "mixing_energy_meV_per_atom": 22.8, "interaction_parameter_eV_per_shared_site": 0.137, "formation_energy_eV_per_atom": -1.371, "density_g_per_cm3": 6.8, "volume_Å3_per_atom": 27.54, "volume_above_vegards_law_percent": 4.4, "mean_nearest_neighbour_distances_Å": {"Hf–S": 2.54, "Hf–Te": 2.88}}, "structure": {"cell": {"a": 3.796, "c": 6.622}, "sites": [["Hf", "1a", 0, 0, 0], [{"S": 0.5, "Te": 0.5}, "2d", "1/3", "2/3", 0.2399]], "relaxed_in": "r²SCAN+rVV10", "starting_structure": "one between the relaxed HfS2 and HfTe2, both begun in the structure of HfS2, which is a calculated one from the Materials Project"}, "ground_state": {"method": "r²SCAN+rVV10", "program": "dft", "energy_above_hull_meV_per_atom": 23}, "notes_on_the_results": {"notes": ["The gap with spin–orbit coupling has no value, since the coupling may have inverted r²SCAN+rVV10's bands, whose gap is 0.34 eV without it. Taken as it stands, the coupling's change of −0.17 eV would give 0.47 eV.", "The bowing has no value, since HfTe2 has no gap in this structure.", "The structure is the supercell's average, in HfS2's symmetry, and the atoms lie up to 0.36 Å from its sites. A learned potential took the relaxation's first steps, and DFT finished it.", "Another structure of this formula, one from the Materials Project in space group P3m1, lies 3 meV per atom below the crystal, which counts as a tie, and its volume is about 4% smaller."]}, "run_times": {"this_property": ["r²SCAN+rVV10 single point, 2 runs (3 atoms): 5 s (144 k-points) and 11 s (196 k-points, spin-polarised) on 4 vCPUs.", "r²SCAN+rVV10 relaxation, 2 runs (3 atoms): 4 s (196 k-points, 6 steps) and 17 s (700 k-points, 5 steps) on 4 vCPUs.", "r²SCAN+rVV10 single point with band energies, 3 runs (3 atoms, 196 k-points): from 5 s (bands at 70 k-points) to 6 s (bands at 119 k-points) on 4 vCPUs (AMD EPYC), summing to 16 s.", "r²SCAN+rVV10+SOC single point with band energies (3 atoms, 144 k-points, bands at 11 k-points): 6 s on 4 vCPUs (AMD EPYC).", "The learned potential PET-MAD, first guess at the structure, which DFT may not use (3 atoms): 12 s on 4 vCPUs (Intel Xeon).", "r²SCAN+rVV10 single point, 6 runs (3 atoms): from 5 s (450 k-points, light settings) to 10 s (216 k-points) on 4 vCPUs (AMD EPYC), summing to 46 s.", "r²SCAN+rVV10 relaxation (3 atoms, 450 k-points, 6 steps): 13 s on 4 vCPUs (AMD EPYC).", "r²SCAN+rVV10 relaxation, 2 runs: 13 s (3 atoms, 2,890 k-points, 5 steps) and 2.7 min (81 atoms, 2×2×2 k-mesh, 6 steps) on 16 vCPUs (AMD EPYC).", "r²SCAN+rVV10 single point with band energies, 3 runs (3 atoms): from 5 s (27 k-points, bands at 7 k-points) to 16 s (576 k-points, bands at 320 k-points) on 4 vCPUs (AMD EPYC), summing to 29 s.", "r²SCAN+rVV10 single point with band energies, 2 runs: 10 s (3 atoms, 576 k-points, bands at 943 k-points) and 2.2 min (81 atoms, 1 k-point, bands at 19 k-points) on 16 vCPUs (AMD EPYC).", "The learned potential PET-MAD, relaxations of the shaken end members, with the choice of their supercell (81 atoms): 65 s on 4 vCPUs (AMD EPYC).", "HSE06 single point with band energies, 3 runs (3 atoms, bands at 7 k-points): from 10 s (27 k-points) to 18 s (196 k-points) on 16 vCPUs (AMD EPYC), summing to 45 s.", "icet and the learned potential PET-MAD, search for a special quasirandom structure, and its relaxation to start DFT from (81 atoms): 2.7 min on 4 vCPUs (AMD EPYC).", "r²SCAN+rVV10+SOC single point with band energies (3 atoms, 27 k-points, bands at 7 k-points): 8 s on 4 vCPUs (AMD EPYC).", "r²SCAN+rVV10+SOC single point with band energies (81 atoms, 1 k-point, bands at 2 k-points): 1.9 min on 16 vCPUs (AMD EPYC).", "HSE06 single point with unfolded bands (81 atoms, 1 k-point, bands at 6 k-points): 63 min on 32 vCPUs (AMD EPYC).", "Together these used 36 vCPU-hours.", "Of these, the runs added for a random alloy's supercell (methods run: r²SCAN+rVV10, a learned potential, HSE06, r²SCAN+rVV10+SOC) used 36 vCPU-hours.", "A calculation may also rest on runs that weren't added for it.", "Its runs, timed or not, include those on its pure end members."]}}